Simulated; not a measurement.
{"formula": "Y8GeTe3S3", "space_group": "R-3m", "property": "plasma frequency and Fermi velocity", "method": {"name": "r²SCAN+rVV10", "program": "The DFT code and BoltzTraP2 26.3.1", "known_error": "In our tests on 28 metals, its plasma frequencies missed the measured ones by 13% in the median and were mostly too high, most of all in the magnets Fe and FeSn, at 1.7 and 2.6 times the measured."}, "notes": ["BoltzTraP2 interpolated the bands from 3281 irreducible k-points. The sums over the Fermi surface are at 300 K, without spin–orbit coupling. The plasma frequency is Drude's, unscreened. All electrons are taken to have one mean free path λ, which isn't calculated. Correlations that make electrons heavier are left out."], "values": {"plasma_frequency_eV": 2.2, "rms_fermi_velocity_1e5_m_per_s": 3.52, "resistivity_times_mean_free_path_1e-16_ohm_m2": 39.7, "lowest_plasma_frequency_eV": 1.52, "highest_plasma_frequency_eV": 2.47, "resistivity_times_mean_free_path_along_best_axis_1e-16_ohm_m2": 32.0, "resistivity_times_mean_free_path_along_worst_axis_1e-16_ohm_m2": 76.7}, "structure": {"cell": {"a": 8.092, "c": 20.75}, "sites": [["Y", "6c", 0, 0, 0.2653], ["Y", "18h", 0.1623, 0.8377, 0.594], ["Ge", "3a", 0, 0, 0], ["Te", "9d", 0.5, 0, 0.5], ["S", "9e", 0.5, 0, 0]], "relaxed_in": "r²SCAN+rVV10", "starting_structure": "a calculated one from the Alexandria database"}, "ground_state": {"method": "r²SCAN+rVV10", "program": "dft", "energy_above_hull_meV_per_atom": 54, "magnetic_order": "none"}, "notes_on_the_results": {"notes": ["The plasma frequency is 2.47 eV in the ab plane and 1.52 along c, with a root mean square of 2.20. On their own k-mesh, these sums have 0.39 states per eV and atom at the Fermi level.", "The resistivity times λ is 32.0 × 10⁻¹⁶ Ω m² in the ab plane and 76.7 along c, with a harmonic mean of 39.7."]}, "run_times": {"this_property": ["r²SCAN+rVV10 single point with band energies, 12 runs (15 atoms, 5×5×5 k-mesh): from 12 s (bands at 32 k-points) to 1.9 min (bands at 1,641 k-points) on 16 vCPUs, summing to 8.8 min.", "BoltzTraP2, band interpolation and Boltzmann transport, 5 runs (15 atoms): from 4 s (5 bands, 32 irreducible k-points) to 12 s (6 bands, 1,156 irreducible k-points) on 4 vCPUs (AMD EPYC), summing to 28 s.", "BoltzTraP2, band interpolation and Boltzmann transport (15 atoms, 6 bands, 3,281 irreducible k-points): 54 s on 32 vCPUs (AMD EPYC).", "Together these used 2.8 vCPU-hours."]}}